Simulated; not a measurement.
{"formula": "MgCu5Zn2", "space_group": "P4/mmm", "property": "Bader charges", "method": {"name": "r²SCAN, with Bader's analysis of the density", "program": "our DFT code", "known_error": "In our tests on over 100 crystals, our DFT code's and VASP's mean charges of an element differed by 0.01 e in the median, and by about 0.3 e at most, in perchlorates, where our DFT code's match a calculation with all the electrons."}, "notes": ["Sites are numbered by element in the order of the structure's list, and are given only where an element's atoms differ by 0.05 e or more.", "A Bader charge is not an oxidation state: in a salt it's usually smaller, and in an alloy it also counts how the atoms share the space.", "Our own script averages the atoms' charges, and gives any maximum of the density on a bond between two like atoms of a non-metal or metalloid to those atoms.", "Electrons between the atoms, as in an electride, count as an atom's unless the density has a maximum there."], "structure": {"cell": {"a": 4.06, "c": 6.181}, "sites": [["Mg", "1a", 0, 0, 0], ["Cu", "1d", 0.5, 0.5, 0.5], ["Cu", "4i", 0, 0.5, 0.2658], ["Zn", "1b", 0, 0, 0.5], ["Zn", "1c", 0.5, 0.5, 0]], "relaxed_in": "r²SCAN", "starting_structure": "a calculated one from the Open Quantum Materials Database"}, "values": {"mean_charges_e": {"Mg": 1.58, "Cu": -0.31, "Zn": -0.01}, "charges_of_unlike_sites_e": {"Cu1": -0.03, "Cu2": -0.38, "Zn1": 0.12, "Zn2": -0.14}, "mean_basin_volumes_Å3": {"Mg": 5.3, "Cu": 13.9, "Zn": 13.6}}, "ground_state": {"method": "r²SCAN", "program": "our DFT code", "energy_above_hull_meV_per_atom": 55, "magnetic_order": "none"}, "run_times": {"this_property": ["Our DFT code, r²SCAN single point with Bader charges (8 atoms, 864 k-points): 28 s on 4 vCPUs (AMD EPYC)."]}}